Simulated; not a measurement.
{"formula": "Na2MoO4", "space_group": "Fd-3m", "property": "the electronic and static permittivities, Born charges and optical vibrations at Γ", "method": {"name": "the dielectric response, starting from the crystal as relaxed in RPBE", "program": "our DFT code", "run_in": "RPBE", "as_run": ["Our DFT code calculated the response to a field and the vibrations at Γ by perturbation theory in RPBE, for the relaxed crystal."], "by_quantity": ["birefringence: RPBE, of the electrons alone, at long wavelengths; in size", "refractive index: RPBE, of the electrons alone, at long wavelengths"], "in_general": "Perturbation theory gives the electronic permittivity and, except in most magnets, the Born charges. Where it can't take the ground state's functional, another stands in. Harmonic vibrations give the ions' part. Against measurements, r²SCAN's electronic permittivity was typically 5% off (HSE06's 2%), at worst 31% high or 66% low, and the top frequency 3%. Across 120 crystals, r²SCAN's static permittivity was typically 4% off below 20, and 21% above. Our DFT code gives the electrons' response and force constants. A repeat uses VASP. Our own scripts take slopes where runs give only forces or Berry phases, impose symmetry and sum rules, find the modes, and apply Gonze and Lee's formulas."}, "notes": ["Our DFT code calculated the response to a field and the vibrations at Γ by perturbation theory in RPBE, for the relaxed crystal."], "values": {"electronic_permittivity": 2.76, "static_permittivity": 7.6, "refractive_index": 1.661, "birefringence": 0, "lowest_optical_vibration_at_Γ_in_cm⁻¹": 101, "highest_vibration_at_Γ_without_the_longitudinal_shift_in_cm⁻¹": 860, "highest_vibration_at_Γ_with_the_longitudinal_shift_in_cm⁻¹": 864}, "structure": {"origin_choice": 2, "cell": {"a": 9.399}, "sites": [["Na", "16c", 0, 0, 0], ["Mo", "8b", 0.375, 0.375, 0.375], ["O", "32e", 0.2649, 0.2649, 0.2649]], "relaxed_in": "RPBE", "starting_structure": "a measured one from the Crystallography Open Database"}, "notes_on_the_results": {"notes": ["Electronic permittivity ε∞, with the ions held: 2.76. Well below the gap and above the vibrations, the mean gives a refractive index of 1.661.", "Born charges in e, as means over directions: Na +1.29 (principal values +0.77, +1.55 and +1.55), Mo +3.12, O −1.42 (principal values −2.62, −0.83 and −0.83).", "Static permittivity, with the ions free and the cell held: 7.64. Of the 4.89 that the ions add to the mean, 2.93 comes from the vibration at 146 cm⁻¹ (kinetic energy 78% Na and 16% Mo), 1.10 from that at 187 cm⁻¹ (98% Na) and 0.51 from that at 790 cm⁻¹ (78% O and 22% Mo). The polar vibrations' mean frequency, weighted by what each adds and taken over inverse squares, is 167 cm⁻¹.", "Optical vibrations at Γ, without the longitudinal shift, in cm⁻¹: 101 (×3), 101 (×3), 146* (×3), 155 (×3), 164 (×2), 187* (×3), 204 (×3), 260, 294 (×2), 297* (×3), 356 (×2), 369 (×3), 771 (×3), 790* (×3), 855, 860. Those marked * are infrared-active. The lowest one's kinetic energy is 89% Na and 11% O, and the highest one's 100% O. With the field that a long polar wave brings, the highest frequency in any direction is 864 cm⁻¹, and that vibration's kinetic energy is 79% O and 21% Mo."]}, "run_times": {"this_calculation": ["Our DFT code, RPBE DFPT Γ-point phonons, permittivity and Born charges with their ground state (14 atoms, 4×4×4 k-mesh): 48 s on 4 vCPUs (AMD EPYC)."]}}